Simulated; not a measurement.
{"material": "amorphous In₁₆Se₇₃S₁₁", "nominal_atomic_percent": {"In": 16.0, "S": 11.0, "Se": 73.0}, "how_its_cells_were_made": "A learned potential (a NEP) cooled 6 melts of about 100 atoms (starting temperature 1200 K) at 0.7 to 2.1 K/ps, under 0.3 GPa, and another, PET-MAD, annealed them. VASP, in r²SCAN+rVV10 without spin, then relaxed each glass's atoms and volume at 0 K. The melts were cooled under a load, which was chosen to bring six trial glasses near their measured densities. So fast a quench leaves more disorder than a real glass has, and the composition may really crystallise or unmix.", "cell": "Number 1 of 5. One cell's values scatter about the glass's.", "atoms_in_the_cell": {"In": 16, "S": 11, "Se": 73}, "structure": {"method": "A learned potential's quench, last relaxed in r²SCAN+rVV10 by our DFT code.", "cubic_cell_side_angstrom": 14.143, "positions_angstrom": {"In": [[10.24, 10.75, 1.98], [9.53, 0.27, 7.4], [10.79, 5.37, 10.68], [8.66, 3.9, 3.32], [8.48, 10.97, 5.02], [13.24, 10.95, 13.61], [9.99, 8.65, 12.35], [11.14, 11.72, 9.87], [6.5, 10.07, 1.9], [8.98, 5.45, 14.05], [13.53, 9.06, 10.66], [10.08, 1.58, 10.86], [8.94, 1.91, 0.3], [7.09, 14.0, 11.3], [6.04, 3.58, 0.97], [13.32, 7.17, 0.67]], "S": [[11.16, 6.81, 13.61], [5.13, 13.42, 9.55], [7.37, 1.84, 2.29], [11.29, 3.33, 11.99], [9.34, 0.12, 12.79], [13.34, 11.63, 11.05], [11.34, 0.1, 9.18], [0.77, 4.91, 4.76], [7.54, 3.56, 13.07], [5.42, 4.37, 9.05], [4.47, 7.29, 2.74]], "Se": [[2.56, 11.26, 10.87], [10.49, 3.73, 1.41], [7.41, 3.74, 5.73], [13.38, 6.15, 7.91], [12.95, 8.15, 3.04], [2.86, 11.66, 7.46], [3.36, 13.64, 10.67], [7.0, 8.38, 13.96], [0.46, 4.97, 1.08], [11.37, 10.71, 7.43], [13.71, 2.24, 10.31], [2.35, 7.76, 3.25], [4.07, 5.9, 13.96], [1.82, 10.72, 4.17], [5.71, 10.64, 4.48], [3.83, 0.65, 1.69], [7.64, 10.26, 11.53], [8.94, 9.09, 6.85], [8.72, 5.54, 6.45], [1.07, 2.85, 11.92], [3.53, 2.94, 1.4], [6.62, 7.68, 8.5], [13.45, 4.72, 3.13], [11.04, 8.86, 9.99], [8.95, 12.75, 3.05], [4.96, 12.85, 4.19], [4.06, 5.98, 5.92], [1.03, 0.89, 8.89], [4.19, 4.56, 12.05], [10.13, 1.86, 5.29], [2.81, 11.57, 2.12], [13.35, 6.0, 10.26], [4.44, 10.16, 10.39], [6.94, 7.9, 6.11], [0.71, 12.8, 0.27], [7.3, 12.93, 6.91], [12.02, 0.9, 4.27], [13.68, 0.1, 7.27], [4.69, 6.5, 9.01], [0.2, 12.41, 4.25], [10.25, 5.76, 4.8], [1.3, 13.98, 5.65], [3.59, 3.2, 8.56], [3.83, 14.03, 13.52], [0.44, 8.73, 13.11], [7.28, 5.75, 1.97], [6.19, 11.75, 12.82], [1.04, 8.66, 8.68], [2.59, 7.87, 5.59], [7.98, 1.63, 9.34], [8.45, 11.89, 9.96], [5.46, 1.39, 12.75], [13.04, 1.7, 0.98], [2.09, 4.93, 11.1], [7.31, 12.3, 0.78], [13.62, 0.37, 13.33], [12.42, 4.08, 7.28], [3.59, 2.43, 4.77], [10.35, 4.04, 8.31], [10.6, 10.96, 13.51], [3.91, 9.95, 0.94], [4.27, 5.27, 3.69], [10.87, 12.34, 5.86], [8.71, 8.94, 3.01], [1.24, 2.71, 4.98], [4.33, 10.01, 7.87], [4.96, 7.9, 12.98], [8.57, 6.53, 11.47], [0.67, 10.5, 7.33], [12.82, 10.43, 2.38], [11.41, 0.24, 2.06], [6.73, 0.07, 5.03], [4.26, 1.67, 6.95]]}}, "density": {"method": "The volume that VASP's r²SCAN+rVV10 gave after the learned potential's quench.", "known_error": "It was about 4% under the measured density in 32 chalcogenide glasses and films.", "g_per_cm3": 4.67}, "thermal_conductivity": {"method": "Calculated by the harmonic theory of Allen and Feldman, in r²SCAN+rVV10 without spin, by our plane-wave PAW DFT code. That relaxed the cell's atoms again at its volume, to 0.003 eV/Å, and found its force constants by perturbation theory, at 300 eV and Γ. They were interpolated to 4×4×4 wavevectors. The long-ranged forces of the Born charges are left out in this cell, where the filled and empty levels at that k-point, which may be a defect's, lie within 0.5 eV, and the levels there are smeared by 0.05 eV. A mode's diffusivity sums its couplings to the others by the heat flux, and we gave that sum's delta function a Gaussian's standard deviation of 0.37 meV, which is four spacings of the lower half of the modes. The modes have Bose–Einstein statistics, and the structure is frozen at every temperature. Anharmonicity, the long free paths of sound waves, any electrons' heat and a film's interfaces are left out.", "known_error": "It usually reads low, and it failed its check on changes. For about 35 chalcogenide glasses and films at room temperature, it gave a median of about 0.75 of the measured value, and 0.6 to 1.15 for eight in ten. Most bulk selenides read about 0.7, as did Ge₂Sb₂Te₅, the best-measured film, while one laboratory's films and two Te-rich glasses mostly read high. It followed the changes among bulk Ge–Ga–Se glasses, but among like tellurides it did worse than assuming none. Other temperatures are unchecked, and many such glasses soften or crystallise below 600 K.", "at_300_k_w_per_m_k": 0.164, "along_x_y_and_z_at_300_k_w_per_m_k": [0.138, 0.179, 0.175], "by_temperature_w_per_m_k": {"100 K": 0.151, "150 K": 0.159, "200 K": 0.162, "250 K": 0.163, "300 K": 0.164, "400 K": 0.165, "500 K": 0.165, "600 K": 0.165}}, "notes_on_the_results": {"remarks": ["1 of the 6 melts showed Bragg peaks at first, and ended amorphous only when cooled again, faster.", "One melt gave no relaxation. The relaxation stalled."]}, "run_times": ["r²SCAN+rVV10 relaxation, perturbation theory and Allen–Feldman sums in our DFT code (100 atoms): 819 s on 16 vCPUs (AMD EPYC)."]}